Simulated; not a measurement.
{"formula": "Pd2PtI6", "space_group": "C2/m", "property": "one free layer's structure and bands, and the energy to peel it off the crystal", "method": {"name": "r²SCAN+rVV10, with HSE06 for the gap that is marked so", "program": "dft", "known_error": "In our tests its exfoliation energies lay within the wide scatter of measurements for three crystals and 35% under the one measurement for a fourth, the gaps of 11 monolayers were on average a fifth narrower than tunnelling spectra give on a substrate (which itself narrows them), and the ionisation energies of three dichalcogenides were within 0.15 eV of the usual values on a substrate, so that with the narrow gaps their affinities came out 0.4 to 0.6 eV too large, while wide-gap BN's ionisation energy was 1.5 eV too small. Those tests were all without HSE06."}, "notes": ["Energies are for each Å² that the layer has in the crystal.", "Here k is in the reciprocal vectors of the layer's cell.", "The layer's other figures leave out spin–orbit coupling.", "The layer was relaxed with about 14 Å of vacuum between its images, keeping its symmetry, and wasn't tested for distortions or unstable vibrations. Its cell is converged to about 0.3% by its stress, with any steps made between relaxations in fixed cells.", "The space group and the ground state are the bulk crystal's, as are the sizes of the errors in the later notes, though their warnings about the method hold for the layer too."], "caution": "Some of these results are doubtful; see the notes after them.", "structure": {"free_layer": {"layer_group_in_its_standard_setting": "c2/m11", "cell": {"a": 7.851, "b": 8.628, "gamma": 117.07}, "columns": ["element", "x", "y", "height_Å"], "atoms": [["Pd", 0.0, 0.5, 0.0], ["Pd", 0.5, 0.5, 0.0], ["Pt", 0.0, 0.0, 0.0], ["I", 0.216, 0.4319, -1.657], ["I", 0.1429, 0.8098, -1.091], ["I", 0.667, 0.8098, -1.091], ["I", 0.333, 0.1902, 1.091], ["I", 0.8571, 0.1902, 1.091], ["I", 0.7841, 0.5681, 1.657]], "relaxed_in": "r²SCAN+rVV10"}, "bulk_crystal": {"cell": {"a": 16.398, "b": 7.893, "c": 4.572, "beta": 100.34}, "sites": [["Pd", "4e", 0.25, 0.25, 0], ["Pt", "2a", 0, 0, 0], ["I", "4i", 0.2479, 0, 0.3808], ["I", "8j", 0.0882, 0.2437, 0.8253]], "relaxed_in": "r²SCAN+rVV10", "starting_structure": "a calculated one from the Alexandria database"}}, "values": {"exfoliation_energy_meV_per_Å2": 17.4, "exfoliation_energy_meV_per_atom": 125, "layer_band_gap_eV": 0.92, "layer_gap_is_direct": false, "layer_least_direct_gap_eV": 1.26, "layer_valence_top_at": "Γ", "layer_conduction_bottom_at": "k = (0, 0.5)", "layer_band_gap_hse06_eV": 1.67, "layer_band_gap_with_spin_orbit_eV": 0.94, "layer_ionisation_energy_eV": 5.6, "layer_electron_affinity_eV": 4.67, "layer_magnetic_order": "none", "layer_thickness_between_outermost_nuclei_Å": 3.31, "layer_strain_when_freed_percent": {"least": -6.3, "greatest": -0.5}, "layer_spacing_in_the_crystal_Å": 4.5, "shortest_contact_between_layers_Å": 3.45}, "ground_state": {"method": "r²SCAN+rVV10", "program": "dft", "energy_above_hull_meV_per_atom": 49, "magnetic_order": "none"}, "notes_on_the_results": {"notes": ["Where the edges lie is less sure than the gap, since other valleys may come close.", "In HSE06, by the DFT code, at the same positions and without spin–orbit coupling, the layer's gap is 1.67 eV, indirect by 0.32 eV. The crystal's gap in HSE06 is 1.14 eV.", "In the DFT code's r²SCAN+rVV10, the layer's gap is 0.94 eV with spin–orbit coupling and 0.92 eV without.", "The shortest contact between the crystal's layers is Pd–I, which may be partly a chemical bond, unlike those in the van der Waals crystals of our tests.", "The remaining notes are on the crystal's structure and ground state.", "The crystal's relaxation moved far from the starting structure.", "In r²SCAN+rVV10, a gap as narrow as this crystal's is often half the real one, or less."]}, "run_times": {"this_property": ["r²SCAN+rVV10 single point, 5 runs (9 atoms): from 31 s (16 k-points, cell with vacuum) to 49 s (144 k-points) on 4 vCPUs (Intel Xeon), summing to 3.4 min.", "r²SCAN+rVV10 single point, 12 runs (9 atoms, 144 k-points): 7 to 28 s each on 16 vCPUs, summing to 3.8 min.", "r²SCAN+rVV10 relaxation in a fixed cell, 7 runs (9 atoms, 16 k-points, cell with vacuum): from 7 s (5 steps) to 25 s (4 steps) on 16 vCPUs, summing to 1.9 min.", "r²SCAN+rVV10 single point with band energies, 4 runs (9 atoms, 16 k-points, cell with vacuum): from 9 s (bands at 32 k-points) to 39 s (bands at 64 k-points) on 16 vCPUs, summing to 84 s.", "HSE06 single point with band energies (9 atoms, 9 k-points, bands at 4 k-points, cell with vacuum): 50 s on 32 vCPUs (Intel Xeon).", "HSE06 single point with band energies (9 atoms, 60 k-points, bands at 6 k-points): 59 s on 16 vCPUs (Intel Xeon).", "r²SCAN+rVV10+SOC single point with band energies (9 atoms, 16 k-points, bands at 11 k-points, cell with vacuum): 64 s on 16 vCPUs (Intel Xeon).", "Together these used 3.1 vCPU-hours."]}}